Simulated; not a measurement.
{"formula": "C12H16N4Na", "space_group": "C2/c", "property": "band gap", "method": {"name": "HSE06, without phonons or spin–orbit coupling", "program": "dft", "known_error": "We have no test on such magnets, and in our tests on 44 magnetic insulators of 3d metals HSE06 missed the measured gap by 0.7 eV on average."}, "notes": ["Whether the gap is direct is judged in the zone of the magnetic cell, which is twice as large as the crystal's primitive cell and folds its bands.", "The remaining notes are on the crystal's structure and ground state.", "r²SCAN+rVV10 can choose the wrong magnetic order, or give one to a crystal that really has none."], "caution": "The crystal's structure or ground state is in some doubt; see the notes after the results.", "values": {"band_gap_eV": 1.05, "gap_type": "indirect, but nearly direct", "least_direct_gap_eV": 1.08}, "structure": {"cell": {"a": 13.345, "b": 9.553, "c": 10.277, "beta": 112.15}, "sites": [["Na", "4e", 0, 0.1108, 0.25], ["C", "8f", 0.0038, 0.4456, 0.3256], ["C", "8f", 0.1339, 0.18, 0.7009], ["C", "8f", 0.1399, 0.008, 0.0676], ["C", "8f", 0.1888, 0.2635, 0.6408], ["C", "8f", 0.1958, 0.0656, 0.5017], ["C", "8f", 0.222, 0.2094, 0.5338], ["N", "8f", 0.0495, 0.3223, 0.1447], ["N", "8f", 0.1066, 0.0445, 0.6668], ["H", "8f", 0.0288, 0.3132, 0.0393], ["H", "8f", 0.03, 0.4552, 0.655], ["H", "8f", 0.0889, 0.4427, 0.3961], ["H", "8f", 0.1098, 0.223, 0.7829], ["H", "8f", 0.1314, 0.3333, 0.1885], ["H", "8f", 0.1198, 0.1169, 0.0399], ["H", "8f", 0.2077, 0.37, 0.6784], ["H", "8f", 0.2178, 0.0118, 0.4237]], "relaxed_in": "r²SCAN+rVV10", "starting_structure": "a measured one from the Crystallography Open Database"}, "ground_state": {"method": "r²SCAN+rVV10", "program": "dft", "energy_above_hull_meV_per_atom": 154, "band_gap_eV": 0.54, "magnetic_order": "antiferromagnetic"}, "notes_on_the_results": {"notes": ["The remaining notes are on the crystal's structure and ground state.", "Its volume ends 5% smaller than in the measured structure from which it began.", "Each spin is spread over several atoms or lies between them. The spin density's absolute value adds up to 1.13 μB per formula unit, and the moments within atomic spheres, without their signs, to 0.36. The state that counts as parallel spins has a net moment of 1.00 μB per formula unit."]}, "run_times": {"this_property": ["HSE06 single point with band energies (132 atoms, 4 k-points, bands at 5 k-points, spin-polarised): 5.9 min on 32 vCPUs (Intel Xeon)."]}}